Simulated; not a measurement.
{"property": "adsorption energy", "adsorbate": "ClF3", "adsorbate_name": "chlorine trifluoride", "adsorbate_formula": "ClF3", "surface": "bare wurtzite ZnO(10-10)", "series": ["Adsorption of fluorinating gases on bare wurtzite ZnO(10-10), changing the gas", "Adsorption of the compounds MF3 on bare wurtzite ZnO(10-10), changing the central atom M", "Adsorption of ClF3 on the bare nonpolar faces of hexagonal semiconductors, changing the compound", "Adsorption of ClF3 on bare oxides, changing the oxide", "Adsorption of ClF3 on wurtzite ZnO(10-10), changing how the surface is ended"], "definition": "The energy of the slab with one adsorbate, less those of the relaxed clean slab and the free adsorbate, so that a negative one means binding. It has no zero-point, thermal or spin–orbit term.", "method": "Plane-wave PAW DFT, with a dipole correction and Gaussian smearing of 0.01 eV, extrapolated to none. r²SCAN+rVV10 relaxed the slabs at a cutoff of 570 eV with the Γ point. rev-vdW-DF2, RPBE-D3, HSE06-D3 and ωB97M-V are self-consistent single points on those structures, at 510 eV (570 for ωB97M-V). D3 is the dftd3 library's, with zero damping for RPBE and Becke–Johnson damping for HSE06. The free adsorbate is in a box, at Γ. The DFT code's cutoffs are the middle of a smooth edge, and its single points have its search for lower electronic states. The slab's runs have no spin, and that with the adsorbate was tested for a magnetic state.", "slab": "The slab was cut from the bulk crystal, with 4 bilayers, of which the lowest 2 are held. Its back is bare and relaxed. Its cell has 64 Zn and 64 O, and one adsorbate on one side, which is 0.75 per nm².", "search": "The learned potential PET-MAD with D3 and another learned potential proposed poses from 208 starts and 48 further moves. DFT took a few steps in 12 trials, and went on to relax 3. The search was for the whole molecule, and didn't look for its reactions, whose products may lie much lower. Starts were put in contact, so a barrier may lie between the gas and a structure here.", "known_errors": "Against 25 measured energies of small molecules on bare MgO, TiO₂ and ZnO, r²SCAN+rVV10 passed our check. It missed them by 0.12 eV on average (20% of their mean), always binding too strongly, and changes between like cases by 0.08 eV (23%). The other methods' errors in the energies were 9% in rev-vdW-DF2, 17% in RPBE-D3, 24% in HSE06-D3 and 19% in ωB97M-V. None of those adsorbates had Cl or F, so this case counts as unchecked. In 76 adsorptions of molecules on silicon and, less often, its oxide and nitride, mostly weak ones, the mean differences from our values corrected to CCSD(T) were 8% (0.05 eV) for r²SCAN+rVV10, 10% for rev-vdW-DF2, 12% for ωB97M-V, 15% for RPBE-D3 and 17% for HSE06-D3. In 70 random cases, two searches that were at least as thorough as this one differed by over 0.05 eV in five (by up to 1.2 eV, or about 50%), and in a sixth only one of them found a minimum with the molecule whole. So a lower structure is missed in a few per cent or more. In 25 cases, 1.3 to 2 times the area moved the energy by 0.02 eV on average (1%), and 0.19 at most. In 27 cases on nine crystalline faces, a slab half as thick again moved it by 0.01 eV on average (1%) and 0.08 at most, but on rutile TiO₂(110) the thickness moved it by up to 0.3 eV (12%).", "adsorption_energy_eV": {"r²SCAN+rVV10": -2.15, "rev-vdW-DF2": -2.0, "RPBE-D3": -1.82, "HSE06-D3": -1.76, "ωB97M-V": -1.63}, "agreement": "The 5 functionals agree on the sign. They span 0.52 eV, or 24% of r²SCAN+rVV10's value.", "lower_product_from_another_start": {"about": "So in r²SCAN+rVV10 the whole adsorbate is at best metastable. The barrier to this wasn't calculated and may be high, and other products may lie lower.", "binding": "It is split into ClF2 (bonded to the surface's O and Zn) and F (bonded to the surface's Zn). Within the adsorbate 1 Cl–F bond opened. Within the slab 1 Zn–O bond opened and 1 Zn–O bond formed.", "energy_from_the_same_zero_eV": {"r²SCAN+rVV10": -3.08, "rev-vdW-DF2": -2.68, "RPBE-D3": -2.55, "HSE06-D3": -2.84, "ωB97M-V": -3.08}}, "log10_of_the_desorption_rate_per_s": {"about": "Only an estimate, which takes the binding energy for the barrier. Its prefactor of 1e16 per second is assumed, and could be off by two or three powers of ten. Each 0.1 eV of error in the energy is about another, and r²SCAN+rVV10 mostly binds too strongly, so the true rate is probably higher, and may lie outside the range. A reaction may come first.", "150 °C": {"r²SCAN+rVV10": -10, "range_over_the_functionals": [-10, -3]}, "300 °C": {"r²SCAN+rVV10": -3, "range_over_the_functionals": [-3, 2]}}, "in_r²SCAN+rVV10": {"geometry": {"about": "A bond here is a distance within 0.4 Å of the sum of two covalent radii, or 0.3 Å with H.", "binding": "Its Cl is bonded to 1 O of the surface; 2 of its F are each bonded to 1 Zn of the surface.", "bonds_to_the_surface": {"adsorbate Cl (which had bonds to 3 F) to surface O (which had bonds to 3 Zn)": {"ang": [1.89], "bond_index_ICOBI": [0.54]}, "adsorbate F (which had bonds to 1 Cl) to surface Zn (which had bonds to 3 O)": {"ang": [2.02, 2.03], "bond_index_ICOBI": [0.13, 0.14]}}, "height_of_its_lowest_F_over_the_outermost_O_ang": 1.6, "its_most_changed_bonds_free_and_adsorbed_ang": {"Cl–F": [[1.713, 1.914], [1.713, 1.898], [1.614, 1.741]]}, "angles_free_and_adsorbed_deg": {"at its bonded Cl": [[87.7, 87.7, 175.5], [91.1, 93.2, 175.7]]}, "largest_move_in_the_slab_but_for_H_ang": {"Zn": 0.29}, "shortest_distance_to_its_periodic_images_ang": 6.6}, "parts_of_the_energy_eV": {"straining_the_slab": 0.62, "straining_the_adsorbate": 0.79, "joining_the_two_in_those_shapes": -3.56}, "rVV10's_term_within_the_whole_eV": -0.23, "bader_charges_e": {"net_on_the_adsorbate's_atoms": -0.43, "at_its_closest_bonds_before_and_after": {"adsorbate Cl (which had bonds to 3 F)": [1.31, 1.1], "surface O (which had bonds to 3 Zn)": [-1.24, -1.05], "adsorbate F (which had bonds to 1 Cl)": [-0.47, -0.55], "surface Zn (which had bonds to 3 O)": [1.25, 1.33]}}, "dipole_of_the_free_adsorbate_debye": 0.57, "shift_of_the_vacuum_level_on_adsorption_eV": 0.65, "vibrations": {"about": "Harmonic and unscaled. The slab is fixed but for atoms bonded to the adsorbate (unless 6.5 or more times as heavy as their partner), so some modes are partly the slab's. The zero-point change is with all of it fixed. The adsorbed list has only modes with over 12% of their kinetic energy on the adsorbate, so it may lack the Cl–O stretching against the surface, in which mostly the slab's lighter atom moves. Modes against the surface are rough, and those under 100 cm⁻¹ aren't listed.", "free_per_cm": [741, 699, 522, 418, 326, 309], "adsorbed_per_cm": [595, 519, 511, 490, 453, 336, 336, 315, 266, 236, 230, 160, 151, 151, 123], "change_of_zero_point_energy_on_adsorption_eV": 0.01}, "structure": {"about": "In Å, from the slab's nearest atom, with z along the outward normal.", "cell_ang": [[12.903, 0.0, 0.0], [0.0, 10.392, 0.0], [0.0, 0.0, 30.0]], "adsorbate": ["Cl 0.00 0.25 1.88", "F 0.00 2.16 1.67", "F -0.01 0.34 3.62", "F -0.01 -1.64 1.94"], "nearest_atoms_of_the_slab": ["O 0.00 0.00 0.00", "Zn 0.00 3.31 0.01", "Zn 0.00 -2.02 -0.05", "O 1.60 2.58 -0.88", "O -1.60 2.57 -0.88", "Zn -1.70 0.63 -0.83", "Zn 1.70 0.63 -0.83", "O -1.61 -2.63 -0.86", "O 1.61 -2.63 -0.86", "O 0.00 5.17 0.07", "O -3.21 -0.02 0.10", "O 3.21 -0.02 0.10", "Zn -3.23 -1.84 -0.23"]}}, "orbital_levels_from_the_vacuum_eV": {"about": "A thin slab's edges differ from a thick crystal's, and may be those of either face. An empty level within 1.2 eV of the vacuum is left out.", "r²SCAN+rVV10": {"clean_slab_over_the_whole_zone": {"highest_filled": -5.9, "lowest_empty": -4.64}, "free_adsorbate": {"highest_filled": -8.42, "lowest_empty": -4.98}, "with_the_adsorbate_on_the_mesh": {"highest_filled": -6.56, "lowest_empty": -5.41, "shares_of_those_on_the_adsorbate": [0.0, 0.92]}}, "HSE06": {"clean_slab_over_the_whole_zone": {"highest_filled": -6.7, "lowest_empty": -4.16}, "free_adsorbate": {"highest_filled": -9.54, "lowest_empty": -4.42}, "with_the_adsorbate_on_the_mesh": {"highest_filled": -7.41, "lowest_empty": -5.03, "shares_of_those_on_the_adsorbate": [0.0, 0.93]}}}, "runs_below": "They are those on the slab with its adsorbate, and any that ran out of memory. The references' had like inputs, and are left out with their warnings. The first steps were stopped after six on purpose, which the DFT code can call a failure.", "run_times": ["relaxations with a learned potential, and not DFT (132 atoms): 11 s on one shared H100.", "search for poses with the learned potential PET-MAD-S 1.6.0 and D3 (132 atoms): 947 s on 16 vCPUs (Intel Xeon).", "r²SCAN+rVV10 first steps from several poses in the DFT code, 4 runs (132 atoms): 79 to 380 s each on 8 vCPUs (AMD EPYC).", "r²SCAN+rVV10 relaxation, 2 runs (132 atoms): 195 to 249 s each on 8 vCPUs (AMD EPYC, Intel Xeon).", "r²SCAN+rVV10 forces at displaced structures, for vibrations, in the DFT code (132 atoms): 2,488 s on 8 vCPUs (Intel Xeon).", "r²SCAN+rVV10 single point, 2 runs (132 atoms): 107 to 764 s each on 8 vCPUs (AMD EPYC, Intel Xeon).", "rev-vdW-DF2 and RPBE single points, 2 runs (132 atoms): 73 to 78 s each on 8 vCPUs (Intel Xeon).", "HSE06 single point, 2 runs (132 atoms): 401 to 782 s each on 8 vCPUs (AMD EPYC, Intel Xeon).", "ωB97M-V single point, 2 runs (132 atoms): 1,721 to 1,836 s each on 8 vCPUs (AMD EPYC, Intel Xeon)."]}